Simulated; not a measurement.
{"formula": "LaY2Ir9", "space_group": "R-3m", "property": "Bader charges", "method": {"name": "r²SCAN, with Bader's analysis of the density", "program": "our DFT code", "known_error": "In our tests on over 100 crystals, our DFT code's and VASP's mean charges of an element differed by 0.01 e in the median, and by about 0.3 e at most, in perchlorates, where our DFT code's match a calculation with all the electrons."}, "notes": ["Sites are numbered by element in the order of the structure's list, and are given only where an element's atoms differ by 0.05 e or more.", "A Bader charge is not an oxidation state: in a salt it's usually smaller, and in an alloy it also counts how the atoms share the space.", "Our own script averages the atoms' charges, and gives any maximum of the density on a bond between two like atoms of a non-metal or metalloid to those atoms.", "Electrons between the atoms, as in an electride, count as an atom's unless the density has a maximum there.", "The values leave out spin–orbit coupling."], "values": {"mean_charges_e": {"La": 1.63, "Y": 1.79, "Ir": -0.58}, "charges_of_unlike_sites_e": {"Ir1": -0.83, "Ir2": -0.33, "Ir3": -0.62}, "mean_basin_volumes_Å3": {"La": 18.7, "Y": 14.1, "Ir": 18.6}}, "structure": {"cell": {"a": 5.326, "c": 26.137}, "sites": [["La", "3a", 0, 0, 0], ["Y", "6c", 0, 0, 0.1396], ["Ir", "3b", 0, 0, 0.5], ["Ir", "6c", 0, 0, 0.3324], ["Ir", "18h", 0.1658, 0.8342, 0.4157]], "relaxed_in": "r²SCAN", "starting_structure": "a calculated one from the Alexandria database"}, "ground_state": {"method": "r²SCAN", "program": "our DFT code", "energy_above_hull_meV_per_atom": 0, "magnetic_order": "none"}, "run_times": {"this_property": ["Our DFT code, r²SCAN single point with Bader charges (12 atoms, 500 k-points): 39 s on 4 vCPUs (AMD EPYC)."]}}